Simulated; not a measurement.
{"formula": "Ag2HgSiSe2S2", "space_group": "Fmm2", "property": "point defect", "of": {"defect": "S vacancy"}, "method": {"name": "r²SCAN supercell at one k-point, searched from several starting structures in PBEsol, corrected for its size, and set against HSE06's band edges", "program": "VASP 6.6.1, with our DFT code for the band edges and the permittivity, and pydefect 0.10.1 for the correction", "known_error": "Seven anion vacancies' levels were 0.6 eV from measured ones on average; formation energies were 0.5 eV off for Schottky and Frenkel pairs, nearly all in halides, and a like calculation of neutral oxygen vacancies was 0.8 eV off."}, "notes": ["Charges from +2 to 0 were calculated, in a supercell of 48 atoms whose images lie 10.9 Å apart. There, at one mean-value k-point, away from Γ, VASP relaxed seven defect structures with PBEsol, and then, with r²SCAN, the best at each charge that the defect held. A relaxation stops, often at its first step in the second functional, once it is predicted to gain under 4 meV more in the first or 8 meV in the second, and that gain is counted. One that runs out of steps may have up to 50 meV left. The size correction (after Kumagai and Oba) uses a static permittivity taken as 10.2 to 18.2 by axis. In our DFT code's perturbation theory with r²SCAN a polar vibration is too near zero in frequency to fix the permittivity, and that vibration is taken as real and very soft.", "Only the nearest neighbours are listed, so longer bonds may be left out.", "The remaining notes are on the crystal's structure and ground state.", "r²SCAN puts Cu's and Ag's filled d levels too high, so such a compound's gap is typically 0.6 to 1.1 eV too narrow, and can close."], "caution": "Some of these results are doubtful; see the notes after them.", "structure": {"cell": {"a": 8.013, "b": 8.198, "c": 11.757}, "sites": [["Ag", "8b", 0.25, 0.25, 0], ["Hg", "4a", 0, 0, 0.2456], ["Si", "4a", 0, 0, 0.7285], ["Se", "8c", 0, 0.2166, 0.8525], ["S", "8d", 0.2166, 0, 0.6229]], "relaxed_in": "r²SCAN", "starting_structure": "a calculated one from the Open Quantum Materials Database"}, "values": {"host_band_gap_eV": 1.06, "stable_charges": [2, 0], "further_charges_may_be_stable": true, "transition_levels": [{"charges": "+2/0", "above_valence_band_eV": 0.42, "below_conduction_band_eV": 0.64}], "formation_energy_with_fermi_level_at_valence_band_top_eV": {"+2": 0.69, "+1": 1.64, "0": 1.52}, "formation_energy_with_fermi_level_in_mid_gap_eV": 1.52, "growth_for_these_energies": {"favours_the_defect": "most", "chemical_potentials_from_elements_at_0_K_eV": {"S": -0.55}, "in_equilibrium_with": ["the phases into which the crystal would decompose, in its place", "elemental Ag", "solid SiS₂ from the Materials Project", "solid Ag₁₀Si₃S₁₁ from the Materials Project"]}, "opposite_growth": {"chemical_potentials_from_elements_at_0_K_eV": {"S": -0.16}, "in_equilibrium_with": ["the phases into which the crystal would decompose, in its place", "solid SiS₂ from the Materials Project", "solid Ag₁₀Si₃S₁₁ from the Materials Project", "solid Ag₈SiSe₆ from Alexandria", "solid AgSe₂ (structure by analogy)"], "adds_to_formation_energy_eV": 0.4}}, "ground_state": {"method": "r²SCAN", "program": "our DFT code", "energy_above_hull_meV_per_atom": 41, "magnetic_order": "none"}, "notes_on_the_results": {"notes": ["Aligned by the mean electrostatic potential, HSE06's valence-band top lies 0.41 eV below r²SCAN's, and its conduction-band bottom 0.22 eV above r²SCAN's, whose gap is 0.43 eV with the supercell's settings. These values leave out spin–orbit coupling, which hardly changes the ground state's gap. Unless it is said below, a deep level stays put while those edges move, so its depth changes by that edge's shift.", "The level (+2/0) takes more than one electron at once (negative U), and there the charge +1 lies 0.53 eV higher.", "At a charge of +2, its nearest Si (at first 2.13 Å away) moves about 0.75 Å outwards, and its 2 nearest Ag (at first 2.52 Å away) move about 0.85 Å outwards. At a charge of 0, one Ag atom nearby moves 1.1 Å towards the site, and then has 1 S at 2.62 Å, 1 Si at 2.63 Å, 1 Ag at 2.72 Å and 2 Se at 3.13 to 3.18 Å, while one other Ag atom moves 1.1 Å towards the site.", "These energies put the crystal 41 meV per atom above its competing phases of other formulas, so it is taken as level with them, which narrows the chemical potentials' range or fixes them.", "No run was made at a negative charge, since the search stops where PBEsol shows no level of the defect's own for more electrons, so such a state isn't ruled out."]}, "run_times": {"this_property": ["Our DFT code, r²SCAN single point (8 atoms, 4×4×4 k-mesh): 10 s on 4 vCPUs (AMD EPYC).", "Our DFT code, HSE06 single point with band energies (8 atoms, 75 k-points, bands at 3 k-points): 77 s on 16 vCPUs (AMD EPYC).", "Our DFT code, r²SCAN single point with band energies (8 atoms, 5×5×5 k-mesh, bands at 4 k-points): 13 s on 4 vCPUs (AMD EPYC).", "Our DFT code, r²SCAN DFPT Γ-point phonons, permittivity and Born charges with their ground state (8 atoms, 200 k-points, further k-points of its own for the field's response): 97 s on 16 vCPUs (AMD EPYC).", "Our DFT code, r²SCAN DFPT Γ-point phonons with their ground state (8 atoms, 864 k-points): 1.8 min on 16 vCPUs (AMD EPYC).", "pydefect, finite-size charge corrections, 6 runs: 2 to 4 s each on 4 vCPUs (AMD EPYC), summing to 18 s.", "Its runs, timed or not, include those on the perfect crystal, and any on an element, but not those behind its hull of competing phases."]}}